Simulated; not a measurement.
{"formula": "Ba2Au3As", "space_group": "Fmmm", "property": "electric field gradients and quadrupole couplings", "method": {"name": "r²SCAN", "program": "dft", "known_error": "These runs use's own PAW data, which differ from the ground state's."}, "notes": ["The gradients are for atoms at rest. Vzz is the tensor's principal value of largest size. A coupling is the size of eQVzz/h, for the isotope's tabulated quadrupole moment Q (Stone, IAEA, INDC(NDS)-0833, 2021). A site's number counts its element's sites in the structure's order.", "Spin–orbit coupling is left out, which can move the gradients at and beside Au. In our tests it moved some heavy elements' by next to nothing, and Bi's in Bi₂Se₃ by over half."], "caution": "Some of these results are doubtful; see the notes after them.", "structure": {"cell": {"a": 8.751, "b": 9.392, "c": 16.412}, "sites": [["Ba", "8f", 0.25, 0.25, 0.25], ["Ba", "8g", 0.2398, 0, 0], ["Au", "8i", 0, 0, 0.1701], ["Au", "16m", 0, 0.2412, 0.4151], ["As", "8i", 0, 0, 0.3339]], "relaxed_in": "r²SCAN", "starting_structure": "a calculated one from the Alexandria database"}, "values": {"sites": {"Ba1": {"Vzz_1e21_V_per_m2": 4.81, "asymmetry": 0.77, "isotope": "137Ba", "quadrupole_coupling_size_MHz": 27.5, "highest_NQR_line_MHz": 15.0}, "Ba2": {"Vzz_1e21_V_per_m2": 6.45, "asymmetry": 0.83, "isotope": "137Ba", "quadrupole_coupling_size_MHz": 36.8, "highest_NQR_line_MHz": 20.4}, "Au1": {"Vzz_1e21_V_per_m2": 39.0, "asymmetry": 0.53, "Vzz_axis": "along a", "isotope": "197Au", "quadrupole_coupling_size_MHz": 516, "highest_NQR_line_MHz": 270}, "Au2": {"Vzz_1e21_V_per_m2": 41.8, "asymmetry": 0.55, "Vzz_axis": "along a", "isotope": "197Au", "quadrupole_coupling_size_MHz": 553, "highest_NQR_line_MHz": 290}, "As": {"Vzz_1e21_V_per_m2": -15.9, "asymmetry": 0.03, "isotope": "75As", "quadrupole_coupling_size_MHz": 120, "highest_NQR_line_MHz": 59.9}}}, "ground_state": {"method": "r²SCAN", "program": "dft", "energy_above_hull_meV_per_atom": 38, "magnetic_order": "none"}, "notes_on_the_results": {"notes": ["By Löwdin's projections in the DFT code, Au1's d orbitals hold 9.71 electrons, and dxy + dx²−y² − (dxz + dyz)/2 − dz² is −0.03, with z along the axis of Vzz; Au2's d orbitals hold 9.70 electrons, and dxy + dx²−y² − (dxz + dyz)/2 − dz² is −0.02, with z along the axis of Vzz. These counts move charge from anions to cations, so they compare only between sites with like neighbours, and to about 0.03 electron. A positive imbalance makes Vzz more positive, but uneven p orbitals, which aren't counted, often outweigh it.", "The gradient at Au1 and Au2 is less sure than the known error says. Those of linear gold(I) were 11 to 38% too small, and those of square-planar gold(III) up to 1.9 mm/s off, most of all where the measured one is near zero.", "At Ba1, Ba2 and As, a coarser mesh of k-points may change the gradient by up to a quarter, or by 0.04 × 10²¹ V/m² where it is small.", "Where the asymmetry is near 1, Vzz's sign and axis say little."]}, "run_times": {"this_property": ["r²SCAN single point with electric field gradients (12 atoms, 600 k-points): 3.4 min on 4 vCPUs (Intel Xeon).", "r²SCAN single point with electric field gradients on a coarser k-mesh as a check (12 atoms, 252 k-points): 72 s on 4 vCPUs (Intel Xeon).", "r²SCAN single point (12 atoms, 252 k-points): 55 s on 4 vCPUs (AMD EPYC).", "Together these used 22 vCPU-minutes."]}}